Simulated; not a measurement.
{"formula": "Cu2GaTe3", "space_group": "Cc", "property": "orbital make-up of the electronic states", "method": {"name": "r²SCAN+rVV10, with Löwdin's projections of the states", "program": "our DFT code", "known_error": "In our tests on 61 crystals, our DFT code and VASP agreed within 0.05 eV on a centre and 1 point on a share nine times in ten, but another choice of orbitals often changes a share by 10 to 60% of itself, and typically moves a centre by 0.1 eV, or by 0.3 for an early metal's d and 0.7 for a metal's p."}, "notes": ["Our DFT code projects the states on free atoms' orbitals, made orthogonal by Löwdin's method, and our own script averages over energy, so counts and shares are approximate.", "A shell's centre is the mean energy of the middle 80% of its filled states, over all its element's atoms, and its marks are the means around their 10% and 90% points. Its count includes its share of the bonds, so a formally empty shell has one too.", "Energies are from the Fermi level, and states are counted down to −12 eV, or −17 for Ga 4s, Ga 4p, Te 5s and Te 5p. A shell may have gaps between its marks, so its centre is a mean and needn't be a level. Weight in a distant band can pull a mark far out, and the centre too.", "Densities of states are of both spins, and are converged to about 5%, except beside narrow peaks and in dips. Those at the Fermi level are averaged over about 0.1 eV, so beside a steep edge they take in its tail.", "The rest of the states lies in shells that aren't named, such as most elements' outer s, or in no orbital, as between the atoms. Most metals' empty p shells aren't projected on, so their neighbours' counts and shares take in part of that weight.", "These states are calculated without spin–orbit coupling, which would split Te 5p."], "structure": {"cell": {"a": 7.288, "b": 12.584, "c": 7.222, "beta": 109.46}, "sites": [["Cu", "4a", 0, 0.0826, 0], ["Cu", "4a", 0.0073, 0.25, 0.5014], ["Ga", "4a", 0.0123, 0.4131, 0.0113], ["Te", "4a", 0.372, 0.0873, 0.1216], ["Te", "4a", 0.3756, 0.2563, 0.6301], ["Te", "4a", 0.3919, 0.4158, 0.1293]], "relaxed_in": "r²SCAN+rVV10", "starting_structure": "a calculated one from the Alexandria database"}, "values": {"filled_shells": {"Cu 3d": {"electrons_per_atom": 9.8, "centre_eV": -2.52, "lower_mark_eV": -3.6, "upper_mark_eV": -1.3}, "Ga 4s": {"electrons_per_atom": 1.2, "centre_eV": -7.12, "lower_mark_eV": -12.2, "upper_mark_eV": -3.4}, "Ga 4p": {"electrons_per_atom": 1.9, "centre_eV": null, "lower_mark_eV": null, "upper_mark_eV": -1.3}, "Te 5s": {"electrons_per_atom": 1.7, "centre_eV": -11.49, "lower_mark_eV": -12.3, "upper_mark_eV": -7.4}, "Te 5p": {"electrons_per_atom": 4.5, "centre_eV": -3.01, "lower_mark_eV": -5.4, "upper_mark_eV": -0.6}}, "states_at_the_fermi_level_per_eV_per_atom": 0.4, "mean_states_per_eV_per_atom_in_ranges_from_the_fermi_level": {"−1.5 to 0 eV": 0.73, "−0.3 to 0 eV": 0.46, "0 to 0.3 eV": 0.36, "0 to 1.5 eV": 0.11}, "shares_at_the_fermi_level_percent": {"Te 5p": 64, "Cu 3d": 28, "Ga 4p": 2, "Te 5s": 1, "Ga 4s": 1, "the rest": 4}, "states_at_the_fermi_level_per_eV_per_atom_of_its_element": {"Cu 3d": 0.33, "Ga 4s": 0.013, "Ga 4p": 0.059, "Te 5s": 0.01, "Te 5p": 0.51}}, "ground_state": {"method": "r²SCAN+rVV10", "program": "our DFT code", "energy_above_hull_meV_per_atom": 0, "magnetic_order": "none"}, "notes_on_the_results": {"notes": ["Part of Ga 4p lies far down, among the s bands, which pull its lower mark down to −11.6 eV, and can pull its centre too, which comes out at −4.93 eV, so neither is given as a value.", "Within 1.5 eV of the Fermi level the density of states, per eV and atom and averaged over about 0.1 eV, is highest (0.98) at the lower end of that range. Unaveraged, it is under 0.002, as in a gap or a very light band, from about +0.78 to +1.63 eV."]}, "run_times": {"this_property": ["Our DFT code, r²SCAN+rVV10 single point with density of states (12 atoms, 180 k-points, 1,210-point k-mesh for the density of states): 2.7 min on 16 vCPUs (AMD EPYC)."]}}